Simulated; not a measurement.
{"formula": "RbVBP2O8(OH)", "space_group": "P2_1/c", "property": "refractive index and optical absorption", "method": {"name": "r²SCAN+U by independent particles, moved to HSE06's gap, without excitons, local fields, phonons or spin–orbit coupling", "program": "dft", "known_error": "We have no test on magnets, and in our tests on 54 other crystals with direct gaps over 1.2 eV, it missed the refractive index measured below the gap by 3% on average."}, "notes": ["The onsets share the error of HSE06's gap. In our tests on seven magnetic oxides of Ti or V, HSE06's gap was 0.9 to 2.2 eV wider than the measured one.", "The remaining notes are on the crystal's structure and ground state.", "In our tests on oxides, the gap in r²SCAN with a U missed measured ones by 0.5 eV on average, and was about as often too wide as too narrow.", "r²SCAN+U can choose the wrong magnetic order, or give one to a crystal that really has none."], "caution": "Some of these results are doubtful; see the notes after them.", "structure": {"cell": {"a": 9.43, "b": 8.344, "c": 9.708, "beta": 101.94}, "sites": [["Rb", "4e", 0.1886, 0.0999, 0.0644], ["V", "4e", 0.2096, 0.6511, 0.9382], ["H", "4e", 0.4016, 0.0807, 0.5082], ["B", "4e", 0.3341, 0.061, 0.6965], ["P", "4e", 0.0747, 0.5615, 0.2101], ["P", "4e", 0.4211, 0.7414, 0.721], ["O", "4e", 0.0741, 0.5148, 0.808], ["O", "4e", 0.0894, 0.6643, 0.0829], ["O", "4e", 0.1035, 0.6533, 0.3485], ["O", "4e", 0.1896, 0.0789, 0.7257], ["O", "4e", 0.315, 0.0527, 0.5409], ["O", "4e", 0.3513, 0.6314, 0.8128], ["O", "4e", 0.3595, 0.7162, 0.5653], ["O", "4e", 0.4128, 0.2071, 0.7488], ["O", "4e", 0.4112, 0.5806, 0.2649]], "relaxed_in": "r²SCAN+U (U = 1 eV on V)", "starting_structure": "a measured one from the Crystallography Open Database"}, "values": {"refractive_index_at_long_wavelengths": 1.61, "electronic_permittivity": 2.59, "refractive_index_at_589_nm": 1.63, "refractive_index_at_589_nm_by_polarisation": {"along b": 1.6, "at 32° from a": 1.63, "at 20° from c": 1.66}, "birefringence_at_long_wavelengths": 0.049, "birefringence_at_589_nm": 0.057, "abbe_number": 46, "onset_of_direct_absorption_at_1_per_μm_eV": 3.36, "onset_above_band_gap_eV": 0.08, "onset_of_direct_absorption_at_10_per_μm_eV": 5.53, "direct_absorption_at_589_nm_per_μm": 0, "efficiency_of_an_ideal_solar_cell_0.5_μm_thick_by_direct_absorption_percent": 1.6}, "ground_state": {"method": "r²SCAN+U", "program": "dft", "energy_above_hull_meV_per_atom": 0, "magnetic_order": "ferromagnetic", "kind_of_order_is_decided_in_this_method": false}, "notes_on_the_results": {"notes": ["Every transition is moved up by 1.69 eV, which makes the least direct gap 3.28 eV, as in HSE06. That is also its band gap.", "The transition across r²SCAN+U's least direct gap, at Γ, is forbidden or nearly so: its Kane energy 2|p|²/m is under 0.01 eV. No transition at that point up to 3.0 eV higher has a mean Kane energy of 1 eV.", "The polarisations' onsets lie close together: their spread, from where one reaches 1 per μm to where all do, is 0.08 eV.", "Up to 10 eV, the mean ε₂, smoothed by 0.1 eV, has 5 peaks, of which the lowest in energy and the most prominent are 0.17 at 3.7 eV, 0.79 at 5.6 eV, 0.74 at 6.9 eV and 1.3 at 9.3 eV.", "The shift exceeds the gap that it corrects, so the strength of the absorption near the edge is uncertain. Where that absorption is strong, the index is uncertain too, even at long wavelengths. In a magnet one shift for all transitions is crude, and those within an ion's own shell, which colour many such crystals, are missing.", "The remaining notes are on the crystal's structure and ground state.", "The magnetic order is undecided, since the lowest states are too close to rank with confidence."]}, "run_times": {"this_property": ["HSE06 single point with band energies (60 atoms, 12 k-points, bands at 7 k-points, spin-polarised): 1.7 min on 32 vCPUs (AMD EPYC).", "r²SCAN+U single point with independent-particle optics (60 atoms, 60 k-points, 30-point k-mesh for the optics, 370 bands, k·p interpolation between the k-points, spin-polarised): 3.2 min on 16 vCPUs (AMD EPYC).", "r²SCAN+U single point with independent-particle optics (60 atoms, 60 k-points, 1 k-point for the optics, 102 empty bands, spin-polarised): 2.9 min on 16 vCPUs (AMD EPYC).", "Together these used 2.5 vCPU-hours."]}}